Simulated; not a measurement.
{"formula": "Sr3Hf2O7", "space_group": "Ccce", "property": "Seebeck coefficient against doping and temperature", "of": {"carriers": "electrons"}, "method": {"name": "Boltzmann equation at a constant relaxation time, on HSE06's bands with spin–orbit coupling, as our own script fitted them to its levels and r²SCAN's", "program": "The DFT code and BoltzTraP2 26.3.1", "known_error": "In our only tests with gaps over 1 eV in r²SCAN, on three oxides and TiCoSb, whose gaps reach 2.2 eV, it fell short of all 14 measured coefficients, typically by a third."}, "notes": ["BoltzTraP2 interpolated the bands from 142 k-points that symmetry leaves distinct, and misses further points near the edges by about 2 meV.", "Each mass is that of one parabolic band with as many electrons and the same conductivity or Seebeck coefficient.", "The values without an axis are for grains of all orientations side by side.", "While one sign of carrier conducts, the coefficient depends on how the relaxation time changes with energy, and not on its length. The second set of values has scattering in proportion to the density of states, which in doped crystals missed measurements by more, nearly always falling short, and sometimes had the wrong sign.", "Doping only moves the Fermi level in the static crystal's bands, which is crude at 10²¹ per cm³. Phonon drag and polarons are left out, and whether the crystal can be so doped or so heated isn't calculated.", "The remaining notes are on the crystal's structure and ground state.", "The gap in r²SCAN is typically 20 to 30% too narrow, by our tests."], "caution": "Some of these results are doubtful; see the notes after them.", "values": {"seebeck_coefficient_microvolt_per_K": null}, "structure": {"origin_choice": 2, "cell": {"a": 5.729, "b": 21.286, "c": 5.728}, "sites": [["Sr", "4a", 0, 0.25, 0.25], ["Sr", "8f", 0, 0.0615, 0.25], ["Hf", "8f", 0, 0.6516, 0.25], ["O", "4b", 0, 0.25, 0.75], ["O", "8f", 0, 0.5537, 0.25], ["O", "16i", 0.1992, 0.1532, 0.0507]], "relaxed_in": "r²SCAN", "starting_structure": "a calculated one from the Materials Project"}, "ground_state": {"method": "r²SCAN", "program": "dft", "energy_above_hull_meV_per_atom": 11, "magnetic_order": "none"}, "notes_on_the_results": {"notes": ["The fit to HSE06's levels misses by more than our check allows. So the figures are only a guide, and aren't counted as this crystal's values.", "The bands are r²SCAN's, corrected by a fit to HSE06's own levels at 60 k-points. Near the edges the fit misses a point that is left out of it by about 33 meV, on average.", "The bands have a gap of 5.70 eV, against a gap of 4.75 eV in r²SCAN with spin–orbit coupling.", "Within 0.3 eV of their bottom, the conduction bands have minima at Γ (one valley), at Γ (one valley, 0.13 eV higher) and at Γ (one valley, 0.20 eV higher). Near the valence band's top the fit misses one of HSE06's own levels by 25 meV. Near the conduction band's bottom the fit misses one of HSE06's own levels by 94 meV, so a valley there may be only the fit's, and the electrons' masses and coefficients may be well off.", "The highest power factor is sought among the dopings of 10¹⁷ to 10²¹ per cm³ that give the coefficient the carriers' own sign, and leave the Fermi level within 0.5 eV of the gap. At 900 K it is still rising at one of those limits. At 300 K its coefficient is under 100 μV/K in size, so the carriers' own conduction of heat would leave a poor thermoelectric."]}, "run_times": {"this_property": ["r²SCAN+SOC single point with band energies, 8 runs (24 atoms, 32 k-points): from 23 s (bands at 6 k-points) to 1.9 min (bands at 19 k-points) on 16 vCPUs, summing to 8.7 min.", "Gaussian-process model of a hybrid's correction to the bands, 5 runs: 1 to 5 s each on 4 vCPUs (AMD EPYC), summing to 11 s.", "HSE06+SOC single point with band energies, 9 runs (24 atoms, 15 k-points, bands at 6 k-points, light settings): 97 s to 2.9 min each on 32 vCPUs (Intel Xeon), summing to 21 min.", "BoltzTraP2, band interpolation and Boltzmann transport (24 atoms, 27 bands, 142 irreducible k-points): 13 s on 4 vCPUs (AMD EPYC).", "BoltzTraP2, band interpolation and search for valleys (24 atoms, 27 bands, 142 irreducible k-points): 7 s on 4 vCPUs (AMD EPYC).", "Together these used 13 vCPU-hours."]}}